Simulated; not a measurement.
{"formula": "CaRh6Ge3Sb", "space_group": "P-6m2", "property": "relaxed structure and formation energy", "method": {"name": "r²SCAN", "program": "dft", "known_error": "On alloys and other crystals with few anions or none in our tests, it missed measured formation enthalpies by 0.05 eV per atom and volumes by 1.5% on average. Its competing phases and elements may have used any of our builds. Put on one zero, their energies agreed within 0.13 meV per atom in nine of ten, but about one magnetic run in fifty ended in another state."}, "notes": ["A learned potential took the relaxation's first steps, and DFT finished it. No distortion of lower symmetry was looked for, except any that an order of spins or orbitals brings, so the crystal may be unstable against one.", "The values with spin–orbit coupling rest on a further run, with no atom moved. All the others leave it out.", "The hull is built from a list of measured and predicted phases of these elements, in the same method. Most of those were relaxed by a learned potential and then loosely by DFT, which in a few left the potential's cell as it was.", "In our tests the cohesive energies of 22 transition metals missed by 0.4 eV per atom on average, and a compound carries its elements' errors in proportion.", "The states at the Fermi level are averaged over about 0.1 eV.", "A label such as Rh1 counts that element's sites, in the structure's order.", "Our list of phases has no other structure of this formula, so none was compared."], "values": {"formation_energy_eV_per_atom": -0.66, "energy_above_hull_meV_per_atom": 22, "cohesive_energy_eV_per_atom": 5.11, "band_gap_eV": 0.0, "states_at_fermi_level_per_eV_per_atom": 0.32, "unenhanced_sommerfeld_coefficient_mJ_per_K2_per_mol_of_atoms": 0.75, "density_g_per_cm3": 9.33, "volume_Å3_per_atom": 16.14, "magnetic_order": "none", "formation_energy_with_spin_orbit_eV_per_atom": -0.655, "band_gap_with_spin_orbit_eV": 0.0, "states_at_fermi_level_with_spin_orbit_per_eV_per_atom": 0.32, "dimensions_of_bonding": 3, "is_polar": false, "nearest_neighbours_Å": {"Rh–Ge": 2.47, "Rh–Sb": 2.59, "Ca–Rh": 3.1}, "neighbours": {"Ca": "6 Rh at 3.10 Å and 6 Ge at 3.15 Å", "Rh1": "4 Ge at 2.55 Å, 1 Sb at 2.59 Å and 6 Rh (2 at 2.83 and 4 at 2.99 Å)", "Rh2": "2 Ge at 2.47 Å, 2 Sb at 2.62 Å, 6 Rh (4 at 2.99 and 2 at 3.08 Å) and 2 Ca at 3.10 Å", "Ge": "6 Rh (2 at 2.47 and 4 at 2.55 Å), 2 Ge at 2.98 Å and 2 Ca at 3.15 Å", "Sb": "9 Rh (3 at 2.59 and 6 at 2.62 Å) [tricapped trigonal prism]"}, "shortest_distances_of_other_pairs_Å": {"Ca–Ca": 3.84, "Sb–Sb": 3.84}, "lowest_mixture_of_other_formulas": [{"formula": "CaRh6Ge4", "space_group": "P-6m2", "share_of_atoms": 0.75, "formation_energy_eV_per_atom": -0.705, "structure_is_from": "OQMD"}, {"formula": "CaRh6Sb4", "space_group": "P-6m2", "share_of_atoms": 0.25, "formation_energy_eV_per_atom": -0.613, "structure_is_by_analogy": true}], "energy_above_that_mixture_meV_per_atom": 22}, "structure": {"cell": {"a": 7.306, "c": 3.84}, "sites": [["Ca", "1a", 0, 0, 0], ["Rh", "3j", 0.5378, 0.4622, 0], ["Rh", "3k", 0.1927, 0.8073, 0.5], ["Ge", "3k", 0.8026, 0.1974, 0.5], ["Sb", "1c", "1/3", "2/3", 0]], "relaxed_in": "r²SCAN", "before_relaxation": {"source": "a calculated one, made by putting other elements into a structure from the Materials Project or the Crystallography Open Database and relaxing it with the learned potential PET-OMat", "space_group": "P-6m2", "cell": {"a": 7.332, "c": 3.916}, "sites": [["Ca", "1a", 0, 0, 0], ["Rh", "3j", 0.5376, 0.4624, 0], ["Rh", "3k", 0.1947, 0.8053, 0.5], ["Ge", "3k", 0.8023, 0.1977, 0.5], ["Sb", "1c", "1/3", "2/3", 0]]}}, "notes_on_the_results": {"notes": ["The formation energy is relative to fcc Ca, fcc Rh, diamond Ge and rhombohedral Sb.", "No lower state came from starting with parallel spins."]}, "run_times": {"relaxation_and_ground_state": ["The learned potential PET-MAD, first guess at the structure, which DFT may not use (11 atoms): 9 s on 4 vCPUs (Intel Xeon).", "r²SCAN single point, 5 runs (11 atoms): from 14 s (225 k-points, light settings) to 24 s (637 k-points) on 4 vCPUs (AMD EPYC), summing to 98 s.", "r²SCAN relaxation (11 atoms, 250 k-points, 4 steps): 29 s on 4 vCPUs (AMD EPYC).", "r²SCAN single point with band energies (11 atoms, 360 k-points, bands at 128 k-points): 18 s on 16 vCPUs (AMD EPYC).", "r²SCAN single point with density of states (11 atoms, 128 k-points, 1,024-point k-mesh for the density of states): 48 s on 4 vCPUs (AMD EPYC).", "r²SCAN+SOC single point with density of states (11 atoms, 128 k-points, 1,024-point k-mesh for the density of states): 33 s on 16 vCPUs (AMD EPYC).", "Together these used 26 vCPU-minutes."]}}